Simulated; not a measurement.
{"formula": "UO2(OH)2", "space_group": "Cmce", "property": "electric field gradients and quadrupole couplings", "method": {"name": "r²SCAN+rVV10", "program": "dft", "known_error": "In our tests on 74 crystals, 83 quadrupole couplings of various elements lay typically 10% from the measured ones, and within 25% four times in five, though small ones can be far off."}, "notes": ["The gradients are for atoms at rest. Vzz is the tensor's principal value of largest size. A coupling is the size of eQVzz/h, for the isotope's tabulated quadrupole moment Q (Stone, IAEA, INDC(NDS)-0833, 2021). A site's number counts its element's sites in the structure's order. The gradients are calculated with harder PAW data than usual, which can change the gradients at elements other than U by about a tenth.", "Spin–orbit coupling is left out, which can move the gradients at and beside U. In our tests it moved some heavy elements' by next to nothing, and Bi's in Bi₂Se₃ by over half.", "Our tests had no ²H. Where water or a CH₃, NH₃ or NH₄ group turns, a measured coupling is an average, and can be far smaller.", "The remaining notes are on the crystal's structure and ground state.", "Where empty 5f levels set the gap, that in r²SCAN+rVV10 can be far narrower than a hybrid functional's, and we haven't tested it against measurement.", "With spin–orbit coupling a gap in r²SCAN+rVV10 is usually too narrow, so it needn't be nearer the real one than the gap without."], "values": {"sites": {"U": {"Vzz_1e21_V_per_m2": 98.5, "asymmetry": 0.11, "Vzz_axis": "towards a neighbouring O"}, "O1": {"Vzz_1e21_V_per_m2": 9.11, "asymmetry": 0.1, "isotope": "17O", "quadrupole_coupling_size_MHz": 5.64, "highest_NQR_line_MHz": 1.69}, "O2": {"Vzz_1e21_V_per_m2": 1.5, "asymmetry": 0.33, "isotope": "17O", "quadrupole_coupling_size_MHz": 0.93, "highest_NQR_line_MHz": 0.273}, "H": {"Vzz_1e21_V_per_m2": 3.46, "asymmetry": 0.02, "isotope": "2H", "quadrupole_coupling_size_MHz": 0.239, "highest_NQR_line_MHz": 0.181}}}, "structure": {"cell": {"a": 4.211, "b": 10.221, "c": 6.83}, "sites": [["U", "4a", 0, 0, 0], ["O", "8f", 0, 0.0707, 0.3501], ["O", "8f", 0, 0.1618, 0.9004], ["H", "8f", 0, 0.1665, 0.3548]], "relaxed_in": "r²SCAN+rVV10", "starting_structure": "a calculated one from the Materials Project"}, "ground_state": {"method": "r²SCAN+rVV10", "program": "dft", "energy_above_hull_meV_per_atom": 0, "magnetic_order": "none"}, "notes_on_the_results": {"notes": ["Among the atoms of U, Vzz lies along 2 different directions."]}, "run_times": {"this_property": ["r²SCAN+rVV10 single point with electric field gradients (14 atoms, 300 k-points, 800 eV cutoff): 48 s on 4 vCPUs (AMD EPYC)."]}}